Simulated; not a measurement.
{"formula": "Sr6Ga2Sn", "space_group": "Immm", "property": "magnetic ground state among collinear orders", "method": {"name": "r²SCAN", "program": "dft", "known_error": "On metals with no moment on V to Ni or in an f shell in our tests, it told rightly whether a magnet has a net moment or is an antiferromagnet in 4 of 7, gave moments to 7 of 18 that have no magnetic order, and made weak magnets' moments several times too large. Its competing phases and elements may have used any of our builds. Put on one zero, their energies agreed within 0.13 meV per atom in nine of ten, but about one magnetic run in fifty ended in another state."}, "notes": ["The moments are spins alone, and a site's is that within a sphere whose radius is about 0.4 of its atom's shortest bond.", "A label such as Sr3 counts that element's sites, in the structure's order."], "caution": "Some of these results are doubtful; see the notes after them.", "values": {"magnetic_order": "antiferromagnetic", "kind_of_order_is_decided_in_this_method": false, "net_moment_μB_per_formula_unit": 0.0, "site_moments_μB": {"Sr3": [0.02, -0.02]}, "list_of_orders": [{"order": "parallel spins", "energy_meV_per_magnetic_atom": 0}, {"order": "spins opposed in all of the Ga1–Ga1 pairs at 7.25 Å", "energy_meV_per_magnetic_atom": 16.1}, {"order": "spins opposed in all of the Ga1–Sn2 pairs at 3.63 Å and none of the Ga1–Ga1 pairs at 7.25 Å", "energy_meV_per_magnetic_atom": 19.5}, {"order": "spins opposed in all of the Ga2–Ga2 pairs at 2.53 Å and none of the Ga1–Ga1 pairs at 7.25 Å", "energy_meV_per_magnetic_atom": 27}]}, "structure": {"cell": {"a": 10.593, "b": 11.055, "c": 11.638}, "sites": [["Sr", "8l", 0, 0.3092, 0.2462], ["Sr", "8m", 0.1846, 0, 0.1629], ["Sr", "8n", 0.2729, 0.3214, 0], ["Ga", "4g", 0, 0.1708, 0], ["Ga", "4i", 0, 0, 0.3928], ["Sn", "2b", 0, 0.5, 0.5], ["Sn", "2d", 0.5, 0, 0.5]], "relaxed_in": "r²SCAN", "starting_structure": "a calculated one from the Alexandria database"}, "ground_state": {"method": "r²SCAN", "program": "dft", "energy_above_hull_meV_per_atom": null}, "notes_on_the_results": {"notes": ["By their coarse meshes of k-points, the list's energies can be several meV off.", "The magnetic order is undecided, since the lowest states are too close to rank with confidence. One of them has a net moment of 0.5 μB per formula unit, and the values are for another. Spins are opposed in all of the Sr3–Sr3 pairs at 3.95 Å and in all at 4.81 Å. Each spin is spread over several atoms or lies between them. The spin density's absolute value adds up to 1.48 μB per formula unit, and the moments within atomic spheres, without their signs, to 0.04. The state that counts as parallel spins has a net moment of 0.50 μB per formula unit, though part of that state's own spin density is opposed, so that its absolute value adds up to 2.06. DFT often gives a metal weak moments that the real one lacks, so this one's may not be real.", "This is the lowest state found from 16 collinear starts. The list's distances and energies, per magnetic atom, are from rougher runs with fewer k-points, on the structure relaxed from parallel spins. The order that ends lowest has all of Sr3–Sr3 at 3.94 Å opposed. With the two compared states relaxed and with the full k-points, this state lies 10.5 meV per magnetic atom below parallel spins. Most of the moment lies outside the spheres of the atoms that count as magnetic, so these energies aren't couplings between those atoms' spins. The list leaves out the starts that lost their opposed spins, or that were compared only on other k-points, and some higher states. The atoms that count as magnetic here are 1/3 of the Sr.", "Its bands and formation energy have no values with spin–orbit coupling, since the run with it ended with other moments than the run without, which may or may not be the coupling's doing."]}}